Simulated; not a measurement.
{"formula": "Zn2AuGaTe4", "space_group": "I-42m", "property": "orbital make-up of the electronic states", "method": {"name": "r²SCAN+rVV10, with Löwdin's projections of the states", "program": "our DFT code", "known_error": "In our tests on 61 crystals, our DFT code and VASP agreed within 0.05 eV on a centre and 1 point on a share nine times in ten, but another choice of orbitals often changes a share by 10 to 60% of itself, and typically moves a centre by 0.1 eV, or by 0.3 for an early metal's d and 0.7 for a metal's p."}, "notes": ["Our DFT code projects the states on free atoms' orbitals, made orthogonal by Löwdin's method, and our own script averages over energy, so counts and shares are approximate.", "A shell's centre is the mean energy of the middle 80% of its filled states, over all its element's atoms, and its marks are the means around their 10% and 90% points. Its count includes its share of the bonds, so a formally empty shell has one too.", "In our tests against measurement (in arXiv:1505.05245 and arXiv:2007.11150), r²SCAN put the d states of Zn and Cd 1.6 to 3.2 eV too high.", "Energies are from the valence-band top, and states are counted down to −12 eV, or −17 for Zn 3d, Ga 4s, Ga 4p, Te 5s and Te 5p. A shell may have gaps between its marks, so its centre is a mean and needn't be a level. Weight in a distant band can pull a mark far out, and the centre too.", "The shares of the highest filled and the lowest empty state are means over any states that are degenerate with them. Those within 0.3 eV can differ, since a flatter band nearby can outweigh that state.", "The rest of the states lies in shells that aren't named, such as most elements' outer s, or in no orbital, as between the atoms. At the lowest empty state it is so large that the named shells are a poor description. Most metals' empty p shells aren't projected on, so their neighbours' counts and shares take in part of that weight.", "These states are calculated without spin–orbit coupling, which would split Au 5d and Te 5p.", "The remaining notes are on the crystal's structure and ground state.", "Without spin–orbit coupling, a narrow gap in r²SCAN+rVV10 of a compound of Sb, Te, Hg or Tl can be too wide as well as too narrow.", "With spin–orbit coupling a gap in r²SCAN+rVV10 is usually too narrow, so it needn't be nearer the real one than the gap without."], "caution": "Some of these results are doubtful; see the notes after them.", "values": {"filled_shells": {"Au 5d": {"electrons_per_atom": 9.8, "centre_eV": -3.66, "lower_mark_eV": -4.8, "upper_mark_eV": -1.4}, "Zn 3d": {"electrons_per_atom": 10.0, "centre_eV": -7.31, "lower_mark_eV": -7.4, "upper_mark_eV": -7.1}, "Ga 4s": {"electrons_per_atom": 1.2, "centre_eV": -7.5, "lower_mark_eV": -12.3, "upper_mark_eV": -4.1}, "Ga 4p": {"electrons_per_atom": 1.9, "centre_eV": null, "lower_mark_eV": null, "upper_mark_eV": -1.8}, "Te 5s": {"electrons_per_atom": 1.8, "centre_eV": -11.61, "lower_mark_eV": -12.3, "upper_mark_eV": -7.6}, "Te 5p": {"electrons_per_atom": 4.7, "centre_eV": -3.01, "lower_mark_eV": -5.8, "upper_mark_eV": -0.8}}, "shares_within_0.3_eV_of_the_valence_band_top_percent": {"Te 5p": 77, "Au 5d": 15, "Zn 3d": 2, "Ga 4p": 1, "Te 5s": 1, "the rest": 4}, "shares_within_0.3_eV_of_the_conduction_band_bottom_percent": {"Te 5s": 26, "Ga 4s": 18, "Te 5p": 16, "Au 5d": 1, "the rest": 38}, "shares_of_the_highest_filled_state_percent": {"Te 5p": 80, "Au 5d": 13, "Ga 4p": 3, "Zn 3d": 2, "the rest": 3}, "shares_of_the_lowest_empty_state_percent": {"Te 5s": 30, "Ga 4s": 20, "Te 5p": 6, "the rest": 44}}, "structure": {"cell": {"a": 6.161, "c": 12.129}, "sites": [["Au", "2a", 0, 0, 0], ["Zn", "4d", 0, 0.5, 0.25], ["Ga", "2b", 0, 0, 0.5], ["Te", "8i", 0.2562, 0.2562, 0.1274]], "relaxed_in": "r²SCAN+rVV10", "starting_structure": "a guess, made by putting other elements into a known structure and scaling its cell"}, "ground_state": {"method": "r²SCAN+rVV10", "program": "our DFT code", "energy_above_hull_meV_per_atom": 32, "magnetic_order": "none"}, "notes_on_the_results": {"notes": ["Part of Ga 4p lies far down, among the s bands, which pull its lower mark down to −11.7 eV, and can pull its centre too, which comes out at −5.32 eV, so neither is given as a value.", "At the conduction-band bottom the band is so light that few k-points lie near it, so the shares within 0.3 eV of it may be off by 10 points."]}, "run_times": {"this_property": ["Our DFT code, r²SCAN+rVV10 single point with density of states (8 atoms, 6×6×6 k-mesh, 10×10×10 k-mesh for the density of states): 24 s on 16 vCPUs (AMD EPYC)."]}}